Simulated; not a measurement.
{"formula": "BaPt2Al", "space_group": "R-3m", "property": "Bader charges", "method": {"name": "r²SCAN, with Bader's analysis of the density", "program": "our DFT code", "known_error": "In our tests on over 100 crystals, our DFT code's and VASP's mean charges of an element differed by 0.01 e in the median, and by about 0.3 e at most, in perchlorates, where our DFT code's match a calculation with all the electrons."}, "notes": ["A Bader charge is not an oxidation state: in a salt it's usually smaller, and in an alloy it also counts how the atoms share the space.", "Our own script averages the atoms' charges, and gives any maximum of the density on a bond between two like atoms of a non-metal or metalloid to those atoms.", "Electrons between the atoms, as in an electride, count as an atom's unless the density has a maximum there.", "The values leave out spin–orbit coupling."], "structure": {"cell": {"a": 4.344, "c": 17.267}, "sites": [["Ba", "3a", 0, 0, 0], ["Pt", "6c", 0, 0, 0.2002], ["Al", "3b", 0, 0, 0.5]], "relaxed_in": "r²SCAN", "starting_structure": "a calculated one from the Alexandria database"}, "values": {"mean_charges_e": {"Ba": 1.3, "Pt": -1.6, "Al": 1.9}, "mean_basin_volumes_Å3": {"Ba": 27.1, "Pt": 29.3, "Al": 8.4}}, "ground_state": {"method": "r²SCAN", "program": "our DFT code", "energy_above_hull_meV_per_atom": 38, "magnetic_order": "none"}, "notes_on_the_results": {"notes": ["The remaining notes are on the crystal's structure and ground state.", "Another structure of this formula, one from Alexandria in space group Pmmn, lies 21 meV per atom below the crystal."]}, "run_times": {"this_property": ["Our DFT code, r²SCAN single point with Bader charges (4 atoms, 2,560 k-points): 40 s on 4 vCPUs (Intel Xeon)."]}}